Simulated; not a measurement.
{"material": "Fm-3m VH₂(111) on P6₃/mmc V₂AlC(0001)", "family": "joints between two conductors", "design": {"substrate": "V2AlC", "film": "VH2", "fit": 1}, "method": "One abrupt interface between two stoichiometric slabs in vacuum, at 0 K, with the film strained to the substrate. Indices are on the axes of each space group's standard setting. Each crystal was relaxed beforehand in r²SCAN+rVV10 in VASP. The learned potential PET-MAD ranked its faces and endings, and with D3 chose the arrangement, and but for magnetic metals and some other magnets set the film's thinning and inner displacements and each slab's far face, which DFT holds as they are. r²SCAN+rVV10 in our DFT code (PAW, 480 eV, dipole correction) relaxed up to 6 Å on each side of the interface, and the same atoms of each slab alone, for up to three pairs of endings. The values are those of the pair with the highest work of separation less the cost of its two cuts, which is the potential's less what the bare slabs gain in DFT.", "check_against_measurements": {"summary": "The works were compared with published values for 30 pairs. The 6 pairs of solid elements, whose values rest on estimated surface energies, were 0.27 J/m² off (root mean square), but the 24 of a metal on a carbide, nitride or boride, mostly measured as liquid drops and then raised by 28% (the median by which the solid metals' calculated surface energies exceed their liquids' measured surface tensions), were 1.3 J/m² too high on average, and their differences hardly beat predicting none (1.15 against 1.26 J/m²). The work functions of 41 faces, nearly all of elements, were 0.31 eV off, and 0.11 eV too low on average. Works between other compounds, and the distance, are unchecked. About a fifth of the library was added after this comparison: most of its magnets, ordered alloys and semimetals, every crystal of over 24 atoms, and those with Pr, Nd or a noble gas.", "properties": {"work of separation": {"bar": "missed, with an error in a change of 1.18 J/m², against a bar of 0.45 and 1.44 for predicting no change", "least_change_taken_as_resolved": "1.45 J/m²"}, "contact potential": {"bar": "missed, with an error in a change of 0.41 eV, against a bar of 0.30 and 0.82 for predicting no change", "least_change_taken_as_resolved": "0.45 eV"}}}, "warnings": ["VH₂ is taken to have no magnetic order, and so has no spin here, whether or not r²SCAN would give it a moment.", "Nothing tests how far the two crystals would react in time, or whether this interface could be grown. Other faces, endings or oxygen contents can give very different values."], "substrate": {"formula": "V2AlC", "space_group": "P6_3/mmc", "lattice_lengths_A": [2.88, 2.88, 13.097], "face": "(0001)", "cells_in_the_ending": 1, "outer_planes_before_relaxing": "V, C at 1.1 Å, V at 2.3 Å", "on_the_relaxed_bare_face": "each element's outermost atom lies at a depth of 0.0 Å for V, 1.0 Å for C and 4.4 Å for Al", "bare_work_function_eV": 4.9}, "film": {"formula": "VH2", "space_group": "Fm-3m", "lattice_lengths_A": [4.182, 4.182, 4.182], "face": "(111)", "cells_in_the_ending": 1, "outer_planes_before_relaxing": "H, V at 0.6 Å, H at 1.2 Å, H at 2.4 Å", "on_the_relaxed_bare_face": "each element's outermost atom lies at a depth of 0.0 Å for H and 0.9 Å for V", "note": "The lattice lengths are the unstrained crystal's, and the bare levels the strained film's.", "bare_work_function_eV": 4.58}, "fit": "1 cell of VH₂(111) on 1 of V₂AlC(0001), with [01-1] along [11-20], in 7.2 Å² and 20 atoms; the film is strained by −2.6% and −2.6% in the plane and +1.4% along its normal", "values": {"work_of_separation_J_per_m2": 4.68, "shortest_distance_across_A": 1.74, "contact_potential_eV": -0.32}, "standard_errors": {}, "definitions": {"work_of_separation_J_per_m2": "The energy to part the interface into two relaxed slabs, with the film still strained.", "shortest_distance_across_A": "The shortest distance between an atom of the substrate and one of the film.", "contact_potential_eV": "The film's work function less the substrate's, on the bare faces that join."}, "search": ["the learned potential PET-MAD, with D3's dispersion, relaxed 32 placings of 2 pairs of endings, and has a work of separation of 5.47 J/m² for this one", "V₂AlC ends, before relaxing and in one cell of its face, in V, C at 1.1 Å, V at 2.3 Å", "VH₂ ends, before relaxing and in one cell of its face, in H, V at 0.6 Å, H at 1.2 Å, H at 2.4 Å"], "other_endings": [], "bonding": "shortest distance across 1.74 Å (H–V, the film's atom first); contacts within 1.17 times their covalent radii and 0.7 Å of both atoms' shortest: H–V 13.9 per nm² at 1.74 Å", "structure": {"cell_A": [[2.88, 0.0, 0.0], [-1.44, 2.494, 0.0], [0.0, 0.0, 34.56]], "symbols": "Al V C V Al V C V H V H H V H H V H H V H", "substrate_atoms": 8, "positions_from_the_learned_potential_A": [[0.0, 1.67, 6.56], [1.44, 0.83, 8.76], [0.0, 0.0, 9.89], [0.0, 1.67, 11.02], [1.44, 0.83, 13.17], [0.0, 1.66, 15.32], [1.44, 2.49, 16.45], [1.44, 0.83, 17.55], [0.01, 0.01, 28.0], [0.01, 1.68, 27.18], [1.44, 0.84, 26.6], [-0.0, 1.67, 25.43], [1.43, 0.84, 24.78], [-0.0, 0.01, 24.15], [1.43, 0.84, 22.98], [2.87, 0.01, 22.36], [-0.01, 1.67, 21.72], [1.43, 2.49, 20.56], [-0.01, 1.66, 19.9], [1.43, 0.83, 19.29]], "relaxed_positions_A": [[0.0, 1.67, 6.56], [1.44, 0.83, 8.76], [0.0, 0.0, 9.89], [0.0, 1.67, 11.02], [1.44, 0.83, 13.17], [-0.01, 1.67, 15.31], [1.43, 2.5, 16.44], [1.43, 0.84, 17.55], [0.02, -0.0, 28.05], [0.02, 1.66, 27.24], [1.46, 0.83, 26.65], [0.01, 1.66, 25.48], [1.45, 0.83, 24.84], [0.01, -0.0, 24.2], [1.44, 0.83, 23.03], [2.88, -0.0, 22.38], [0.0, 1.66, 21.73], [1.43, 2.5, 20.57], [-0.01, 1.67, 19.92], [1.44, 0.84, 19.29]], "largest_force_eV_per_A": 0.025}, "run_times": ["structure search with the learned potential PET-MAD and D3 (20 atoms): 69 s on 16 vCPUs (AMD EPYC).", "r²SCAN+rVV10 relaxation of a slab in our DFT code, 3 runs (8 to 20 atoms): 14 to 26 s each on 16 vCPUs (AMD EPYC, Intel Xeon).", "r²SCAN+rVV10 single point of a slab in our DFT code, 3 runs (8 to 20 atoms): 6 to 15 s each on 16 vCPUs (AMD EPYC)."]}